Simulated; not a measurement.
{"formula": "Mo2C", "space_group": "Pnnm", "property": "surface energy and work function", "of": {"face": "(1 0 1)", "termination": "Mo, with C at 0.61 Å beneath it as cut"}, "method": {"name": "r²SCAN on a slab", "program": "dft", "known_error": "In our r²SCAN tests, work functions were 0.2 eV too low on average and up to 0.7 (37 faces of 16 crystals), and five elements' mean surface energies within 21% of measurement; compounds' are untested."}, "notes": ["The surface stress is rough: in our test on one face of a metal, it went from 0.8 to 1.9 N/m with the mesh and the thickness.", "The cut breaks 47.8 Mo–Mo (2.92 to 3.03 Å) and 13.7 Mo–C (2.10 Å) bonds per nm², for the two new faces together.", "The slab is bare and stoichiometric. A learned potential (PET-OMat) chose its cut and starting positions, from which r²SCAN relaxed it. A reconstruction may have been missed, and no other thickness was tried."], "values": {"surface_energy_J_per_m2": 2.54, "work_function_eV": 4.17, "tensile_surface_stress_averaged_over_directions_N_per_m": 1.6, "outer_atoms_move_out_from_slab_middle_A": {"Mo": -0.33}}, "measured": ["Measured on Mo2C (phase not stated): work function 4.74 eV."], "structure": {"cell": {"a": 4.694, "b": 5.247, "c": 3.019}, "sites": [["Mo", "4g", 0.2415, 0.345, 0], ["C", "2a", 0, 0, 0]], "relaxed_in": "r²SCAN", "starting_structure": "a calculated one from the Alexandria database", "slab": {"atoms": 30, "thickness_A": 12.7, "surface_cell": {"a": 5.25, "b": 5.58, "gamma": 90.0}}}, "ground_state": {"method": "r²SCAN", "program": "dft", "energy_above_hull_meV_per_atom": 0, "magnetic_order": "none"}, "run_times": {"this_property": ["The learned potential PET-OMat, first guess at the structure, which DFT may not use (6 atoms): 9 s on 4 vCPUs (Intel Xeon).", "The learned potential PET-OMat, screening and relaxations of candidate slabs, 3 runs (at most 112 atoms): from 43 s (1 face) to 3.3 min (14 faces) on 16 vCPUs, summing to 4.8 min.", "r²SCAN relaxation in a fixed cell, 4 runs (cell with vacuum): from 23 s (18 atoms, 96 k-points, 5 steps) to 38 s (30 atoms, 49 k-points, 6 steps) on 16 vCPUs (AMD EPYC), summing to 2.0 min.", "r²SCAN single point, 8 runs: from 6 s (6 atoms, 2,772 k-points) to 35 s (30 atoms, 110 k-points, cell with vacuum) on 16 vCPUs (AMD EPYC), summing to 2.6 min.", "Together these used 2.5 vCPU-hours.", "These runs were for 4 cuts of its faces together."]}}